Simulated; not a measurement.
{"formula": "Pd3Pt2Zn2", "space_group": "C2/m", "property": "optical response and colour of a metal", "method": {"name": "r²SCAN", "program": "dft", "known_error": "In our tests on 21 metals, its reflectance near 633 nm missed the measured one by 4 percentage points in the median, but by 19 to 28 in copper, TiN and AuAl₂, and in an earlier test by 38 in VN."}, "notes": ["The spectrum is that of independent particles, without local fields or spin–orbit coupling. The free electrons' damping isn't calculated, but taken as 0.1 eV. The transitions between bands are smeared by 0.1 eV, and their lifetimes, which would smooth peaks and dips, are left out.", "A reflectance is a flat surface's at normal incidence, and the colour is that of its mirror reflection in daylight. They and ε are means over polarisations. The film is free-standing and has that mean ε, and the sunlight is AM1.5G. The sphere is far smaller than the wavelength, and a value for a range is a mean over photon energy.", "The lowest plasmon is taken as the first energy at which ε₁ rises through zero with an ε₂ under 2, or under 5 if that zero is sharp."], "structure": {"cell": {"a": 8.829, "b": 3.937, "c": 5.886, "beta": 95.2}, "sites": [["Pd", "2a", 0, 0, 0], ["Pd", "4i", 0.2907, 0, 0.8459], ["Pt", "4i", 0.4154, 0, 0.2996], ["Zn", "4i", 0.1357, 0, 0.4179]], "relaxed_in": "r²SCAN", "starting_structure": "a calculated one from the Alexandria database"}, "values": {"unscreened_plasma_energy_of_free_electrons_eV": 4.43, "least_unscreened_plasma_energy_over_polarisations_eV": 3.87, "polarisation_of_plasmon_and_onset": "in the direction in which the crystal conducts best", "lowest_plasmon_eV": null, "interband_onset_eV": null, "reflectance_percent": {"450 nm": 58, "550 nm": 62, "633 nm": 65, "650 nm": 65}, "permittivity_at_633_nm": {"ε1": -9.0, "ε2": 22}, "interband_ε2": {"0.5 eV": 98, "0.75 eV": 62, "1 eV": 44, "1.25 eV": 38, "1.5 eV": 30, "2 eV": 21, "3 eV": 11, "5 eV": 5.6}, "plasmonic_quality_−ε1/ε2_at_633_nm": 0.42, "colour_CIELAB": {"L*": 83, "a*": 1, "b*": 4, "C*": 4}, "sunlight_absorbed_by_an_opaque_piece_percent": 33, "daylight_through_a_10_nm_film_percent": 23, "width_of_hyperbolic_range_eV": 0.0, "absorption_of_a_small_sphere_in_water_um2_per_um3": {"400 to 700 nm": 17, "700 to 1350 nm": 3.9}, "mean_interband_ε2_from_800_to_2500_nm": 50}, "ground_state": {"method": "r²SCAN", "program": "dft", "energy_above_hull_meV_per_atom": 49, "magnetic_order": "none"}, "notes_on_the_results": {"notes": ["The free electrons' plasma energy is 4.43 eV (4.7 at 20° from a, 4.6 along b and 3.9 at 25° from c). The plasmon is given for light polarised in the direction in which the crystal conducts best. That polarisation's ε₁ first rises through zero at 6.65 eV, but with an ε₂ of 4.3 that is too damped to count as a plasmon. With such a loss a zero counts only if its width is under a fifth of its energy, and this one's width is more than that energy. That polarisation has no plasmon up to 24 eV.", "For light polarised in the direction in which the crystal conducts best, the ε₂ of the transitions between bands is already over 1 at 0.3 eV, the lowest energy that is looked at, so no onset is given.", "The absorption of a small sphere of it in water has no strong, clear peak between 0.5 and 5 eV, but rises to 81 μm² per μm³ by 5 eV. The sphere's plasmon needs ε₁ near −3.5 and a small ε₂.", "From 7.25 eV to 7.82 eV, ε₁ is negative for one polarisation and positive for another, and that is the widest of several such stretches. But to count as hyperbolic it has to be larger in size than ε₂ in both, and no such range is 0.05 eV wide. Within that stretch it comes nearest at 7.64 eV, where ε is −0.14 + 3.9i at 28° from a and 0.47 + 3.7i at 23° from c."]}, "run_times": {"this_property": ["r²SCAN single point with independent-particle optics (7 atoms, 576 k-points, 115 bands, k·p interpolation between the k-points): 3.0 min on 4 vCPUs (AMD EPYC)."]}}